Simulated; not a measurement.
{"formula": "Pb2LaSbO6", "space_group": "R-3", "property": "refractive index and optical absorption", "method": {"name": "r²SCAN by independent particles, moved to HSE06's gap, without excitons, local fields, phonons or spin–orbit coupling", "program": "dft", "known_error": "In our tests on 54 crystals with direct gaps over 1.2 eV, it missed the refractive index measured below the gap by 3% on average, while Abbe numbers were about a quarter too high, and absorption near the edge was often only half the measured."}, "notes": ["r²SCAN misplaces the f levels of La, so the transitions from or to them are unreliable.", "The onsets share the error of HSE06's gap. In our tests on 56 compounds of Tl, Pb or Bi, HSE06 without spin–orbit coupling missed the measured gap by 0.5 eV on average, and was usually too wide.", "Coordinates of k are in the reciprocal axes of the conventional cell.", "The remaining notes are on the crystal's structure and ground state.", "The gap in r²SCAN is typically 20 to 30% too narrow, by our tests.", "With spin–orbit coupling a gap in r²SCAN is usually too narrow, so it needn't be nearer the real one than the gap without."], "caution": "Some of these results are doubtful; see the notes after them.", "structure": {"cell": {"a": 6.214, "c": 14.032}, "sites": [["Pb", "6c", 0, 0, 0.2729], ["La", "3a", 0, 0, 0], ["Sb", "3b", 0, 0, 0.5], ["O", "18f", 0.0534, 0.4499, 0.254]], "relaxed_in": "r²SCAN", "starting_structure": "a calculated one, made by putting other elements into a structure from the Materials Project or the Crystallography Open Database and relaxing it with the learned potential PET-OMat"}, "values": {"refractive_index_at_long_wavelengths": 2.21, "electronic_permittivity": 4.89, "refractive_index_at_589_nm": 2.29, "refractive_index_at_589_nm_by_polarisation": {"across c": 2.28, "along c": 2.3}, "birefringence_at_long_wavelengths": 0.014, "birefringence_at_589_nm": 0.017, "abbe_number": 22, "onset_of_direct_absorption_at_1_per_μm_eV": 4.0, "onset_above_band_gap_eV": 0.0, "onset_of_direct_absorption_at_10_per_μm_eV": 4.4, "direct_absorption_at_589_nm_per_μm": 0, "efficiency_of_an_ideal_solar_cell_0.5_μm_thick_by_direct_absorption_percent": 0.0}, "ground_state": {"method": "r²SCAN", "program": "dft", "energy_above_hull_meV_per_atom": 42, "magnetic_order": "none"}, "notes_on_the_results": {"notes": ["Every transition is moved up by 0.66 eV, which makes the least direct gap 4.00 eV, as in HSE06. That is also its band gap.", "The transition across r²SCAN's least direct gap, at the zone-boundary point k = (0, 0.5, 1), is allowed: its Kane energy 2|p|²/m is 2.80 eV, as a mean over polarisations (2.6 across c and 3.2 along c).", "Up to 11 eV, the mean ε₂, smoothed by 0.1 eV, has peaks of 7.4 at 6.4 eV and 6.9 at 7.5 eV.", "Spin–orbit coupling, which is left out, narrows the least direct gap by 0.22 eV, and may move the onsets by as much.", "The remaining notes are on the crystal's structure and ground state.", "Another structure of this formula, one built by analogy with a form of Pb₂TmSbO₆, in space group C2/c, lies 8 meV per atom below the crystal."]}, "run_times": {"this_property": ["HSE06 single point with band energies (10 atoms, 50 k-points, bands at 4 k-points): 13 s on 16 vCPUs (Intel Xeon).", "r²SCAN single point with independent-particle optics (10 atoms, 5×5×5 k-mesh, 90 bands, k·p interpolation between the k-points): 47 s on 4 vCPUs (Intel Xeon).", "r²SCAN single point with independent-particle optics (10 atoms, 5×5×5 k-mesh, 1 k-point for the optics, 29 empty bands): 15 s on 4 vCPUs (Intel Xeon).", "Together these used 7.6 vCPU-minutes."]}}